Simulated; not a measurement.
{"formula": "LaNi2Al3", "space_group": "Cmcm", "property": "dilute substitutional solute", "of": {"solute": "Mn"}, "method": {"name": "r²SCAN supercell, relaxed in a fixed cell and corrected for its strain", "program": "dft", "known_error": "In pure non-magnetic metals, plain r²SCAN missed 22 measured heats of solution by 0.13 eV on average and up to 0.5, 32 changes of volume by 0.6 Å³ and up to 3.8, with transition metals' the worst, and 18 bindings with a vacancy by 0.07 eV and up to 0.2, and all three heats at saturation were 0.3 to 0.7 eV too high; no compound was checked."}, "notes": ["One atom of Mn took the place of one of Al or Ni or La in a supercell of 48 atoms that repeats every 9.3 Å, and the atoms were relaxed in the fixed cell. Each of four unlike sites was calculated.", "An element's sites are numbered in the order in which the structure lists them."], "caution": "The crystal's structure or ground state is in some doubt; see the notes after the results.", "values": {"replaces": "Al", "site": ["Al", "4c", 0, 0.5623, 0.25], "heat_of_solution_from_its_element_eV": 0.04, "chemical_potential_of_the_replaced_atom_for_that_heat_from_its_element_eV": -0.96, "heat_of_solution_at_saturation_eV": 0.13, "change_of_volume_Å3_per_solute_atom": 0.8, "solute_moment_μB": 3.7}, "structure": {"cell": {"a": 10.213, "b": 7.765, "c": 5.098}, "sites": [["La", "4c", 0, 0.1499, 0.25], ["Ni", "8e", 0.3014, 0, 0], ["Al", "4c", 0, 0.5623, 0.25], ["Al", "8g", 0.1993, 0.7772, 0.25]], "relaxed_in": "r²SCAN", "starting_structure": "a measured one from the Crystallography Open Database"}, "ground_state": {"method": "r²SCAN", "program": "dft", "energy_above_hull_meV_per_atom": 0, "magnetic_order": "none"}, "notes_on_the_results": {"notes": ["Its heat of solution on Al1 is 0.04 eV, counted from antiferromagnetic δ-Mn (space group Im-3m, lower in r²SCAN than its usual form). That is for the growth of the host that favours the solute most, with a chemical potential, counted from the element at 0 K, of −0.96 eV for Al, in equilibrium with solid LaNi₂Al from Alexandria. The heat would be 0.20 eV on Ni, 0.25 eV on Al2 and 1.94 eV on La, in the growth that favours each. So those differences needn't be site preferences. The Mn prefers the site of Al1 to that of Ni by 0.63 eV where the host is grown poorest in Al, the site of Ni to that of Al1 by 0.22 eV where it is poorest in Ni, and the site of Ni to that of Al1 by 0.13 eV where it is poorest in La. At saturation the heat on Al1 is 0.13 eV, with chemical potentials, counted from the elements at 0 K, of 0.00 eV for Mn and −0.87 eV for Al, in equilibrium with elemental Mn, solid Mn₃Ni₂ (structure by analogy) and solid LaNiAl from OQMD. That heat depends on how stable solid Mn₃Ni₂ and solid LaNiAl really are, for which only a predicted structure was used. The higher the heat at saturation, the less dissolves.", "With the Mn on Al1, relaxing moves the nearest atoms: 4 Ni by 0.04 Å outwards; 4 Al by 0.02 Å inwards. The Mn stays on the site, and as nearest neighbours has 4 Ni at 2.49 Å and 4 Al at 2.62 to 2.70 Å. By the cell's stress and the host's bulk modulus, each atom of Mn would swell the crystal by 0.8 Å³, or 5% of a mean atom's volume. The Mn has a moment of 3.70 μB. A real solute's may fluctuate or be screened, which this calculation can't show, and its size and heat depend on it. The cell has a net moment of 4.26 μB, along the solute's. The host's largest moments, up to 0.16 μB, are on 4 Ni at 2.4 Å from the solute's site.", "On Ni the Mn would change the volume by +7.0 Å³, has a moment of 3.14 μB, and has 6 Al at 2.46 to 2.57 Å and 2 Ni at 2.51 Å. On Al2 it would change the volume by +1.6 Å³, has a moment of 3.75 μB, and has 4 Ni at 2.42 to 2.53 Å and 3 Al at 2.62 to 2.77 Å. On La it would change the volume by −5.6 Å³, ends 0.73 Å off the site, has a moment of 4.18 μB, and has 5 Al at 2.64 to 2.97 Å and 4 Ni at 3.10 Å.", "No site between the atoms was calculated. Each cell was relaxed again after the Mn had been pushed 0.3 Å off its place, so that no symmetry could hold it. That gained no more than 0.02 eV. A lower form may still have been missed. Zero-point motion and the entropy of vibrations are left out.", "The remaining notes are on the crystal's structure and ground state.", "Learned potentials relaxed some other structures of this formula and put them higher, and DFT didn't calculate them, so one may still be lower."]}, "run_times": {"this_property": ["Choice of a supercell: 2 s on 16 vCPUs (Intel Xeon).", "r²SCAN single point (12 atoms, 768 k-points): 36 s on 4 vCPUs (Intel Xeon 6975P-C).", "r²SCAN single point, 10 runs: from 12 s (12 atoms, 768 k-points) to 4.0 min (48 atoms, 192 k-points, spin-polarised) on 16 vCPUs (AMD EPYC), summing to 15 min.", "r²SCAN relaxation in a fixed cell, 16 runs (48 atoms, 3×3×3 k-mesh): from 20 s (4 steps) to 1.9 min (spin-polarised, 5 steps) on 16 vCPUs (AMD EPYC), summing to 16 min.", "Together these used 8.5 vCPU-hours.", "Its runs, timed or not, include those on the perfect crystal, but not any shared ones behind its elements' energies and its competing phases."]}}